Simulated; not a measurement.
{"formula": "Al2AsSe4", "space_group": "P4/nnc", "property": "spin–orbit splittings at the band edges", "method": {"name": "r²SCAN with spin–orbit coupling", "program": "dft", "known_error": "In our tests on 11 semiconductors with no atom heavier than tellurium, r²SCAN's split-off energies were typically 5% under the measured ones (in Carrier and Wei, arXiv:cond-mat/0403409), while its gaps are usually too narrow, and its spin splittings have had only one test against measurement (Sakano et al., arXiv:1205.3005)."}, "notes": ["The bands, and so the gap, were made self-consistent with spin–orbit coupling, with no atom moved.", "The crystal has an inversion, which with time reversal keeps every level twofold, so no band's spins are split.", "Coordinates of k are in the reciprocal axes of the conventional cell.", "The remaining notes are on the crystal's structure and ground state.", "The gap in r²SCAN+rVV10 is typically 20 to 30% too narrow, by our tests."], "values": {"r²SCAN_gap_without_the_coupling_eV": 2.02, "r²SCAN_gap_with_the_coupling_eV": 1.95, "valence_top_at": "near k = (0.5, 0.5, 0.25)", "conduction_bottom_at": "near k = (0.17, 0.17, 0)", "valence_spin_splitting_meV": 0, "valence_spin_splitting_coefficient_α_eV_Å": 0, "conduction_spin_splitting_meV": 0, "conduction_spin_splitting_coefficient_α_eV_Å": 0}, "structure": {"origin_choice": 2, "cell": {"a": 7.473, "c": 12.49}, "sites": [["Al", "4c", 0.25, 0.75, 0.75], ["Al", "4d", 0.25, 0.75, 0], ["As", "4e", 0.25, 0.25, 0.1425], ["Se", "16k", 0.0749, 0.5792, 0.6262]], "relaxed_in": "r²SCAN+rVV10", "starting_structure": "a guess, made by putting other elements into another crystal's structure, and relaxing or resizing it with learned potentials"}, "ground_state": {"method": "r²SCAN+rVV10", "program": "dft", "energy_above_hull_meV_per_atom": 40, "magnetic_order": "none"}, "notes_on_the_results": {"notes": ["Without the coupling, neither edge is a threefold level that lies clear of the other bands, so no split-off energy is given."]}, "run_times": {"this_property": ["r²SCAN single point (28 atoms, 18 k-points): 18 s on 4 vCPUs (AMD EPYC).", "r²SCAN single point (28 atoms, 75 k-points): 13 s on 16 vCPUs (AMD EPYC).", "r²SCAN single point with band energies, 2 runs (28 atoms, 18 k-points): 13 s (bands at 18 k-points) and 18 s (bands at 24 k-points) on 16 vCPUs (AMD EPYC).", "r²SCAN+SOC single point with band energies (28 atoms, 18 k-points, with a search for the band edges over many further k-points): 43 s on 16 vCPUs (AMD EPYC).", "Together these used 24 vCPU-minutes."]}}